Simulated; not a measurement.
{"step": "Ti(N(CH3)2)* → Ti(CH3NCH2)* + H*", "face": "Ti₅Si₃(0001)", "about": "Part of a network of reactions for the thermal atomic layer deposition of Ti5Si3 on itself. The slab was cut from the crystal at rev-vdW-DF2's lattice (a = 7.444, c = 5.105 Å), and is 7.7 Å thick, with its lowest 53% of atoms held and Si and Ti outermost. In rev-vdW-DF2 it had the lowest surface energy of 13 endings of 3 low-index faces that aren't polar, each in its smallest cell, at chemical potentials midway between those of the film's equilibria with its two neighbouring solids. It's a magnet in rev-vdW-DF2, with up to 0.3 μB on an atom, and the learned potentials that proposed its structures take no spin. In rev-vdW-DF2's tests of this slab with Cl, CO and an adatom, a finer k-mesh than the energies' moved an energy of adsorption by up to 0.005 eV (0.2%), and more held layers by 0.08 eV (3.8%), where the percentages are of those energies' mean size. The moments lie in the slab's held underside, and the calculated crystal has none. They vary by a few μB a cell with the method and the k-mesh, at little cost in energy. r²SCAN+rVV10 would make the clean slab a stronger magnet, and 10 meV an atom lower than without spin, but that state isn't used.", "method": "Plane-wave PAW DFT in our DFT code. rev-vdW-DF2 made the structures and vibrations, from starts that learned potentials proposed, and r²SCAN+rVV10, optB88-vdW and RPBE are single points on those structures. optB88-vdW is close kin to rev-vdW-DF2, so their agreement shows little, and RPBE has no dispersion, so it binds large fragments too weakly. A star marks what is adsorbed. Each fragment is alone in its cell on a clean face, where a film that grows is crowded and rough. Energies are electronic, with no zero-point energy unless they say so. The slab is Ti54Si36, with its lowest 48 atoms held, in a cell of 1.44 nm² by 25 Å, with a dipole correction. Its k-mesh is 2×2 shifted for structures and 3×3 shifted for energies, which are extrapolated from a Gaussian smearing of 0.2 eV. Each energy had a search for lower electronic states. rev-vdW-DF2's also tested for a magnet, and the other methods have spin only where it found one. Wavenumbers are with the slab held still, so by the reduced mass the stretch of a bond to one of its atoms is too low, by up to about half where that atom is much the lighter. Reactants and products are each at their lowest found, and apart, from runs that aren't among those timed here. Atoms count as bonded within 1.22 times the sum of their covalent radii plus 0.1 Å, and hollows of different stacking aren't told apart.", "search": "The learned potential PET-MAD began 18 scans and 40 guesses with the bonds half made, and refined the lowest, which it also tried at 24 other places. Another learned potential climbed from 32 copies of the lowest tops. DFT tried 1 of the lowest paths, and a lower one may exist. Moves between sites and conformers are taken to be faster than the step. One calculator jumped between all these structures, which is the likely cause of any warning on its trajectory's energy.", "known_errors": ["Against 15 barriers of small molecules on Ru, Rh, Ir and NiAl, derived from measurements (three are those of functionals that match molecular beams, one of them RPBE), the mean absolute error was 0.41 eV (46% of the mean size) in rev-vdW-DF2, 0.50 (55%) in r²SCAN+rVV10, 0.35 (39%) in optB88-vdW and 0.16 (18%) in RPBE. On average rev-vdW-DF2 put the 7 from the gas 0.56 eV (77%) too low, the 5 splittings on the surface 0.29 eV (31%) too low and the 3 recombinations 0.28 eV (22%) too high. In rev-vdW-DF2, 29 differences between them of over 0.2 eV (0.87 on average) were 58% off, and 86% had the right sign. So rev-vdW-DF2 missed our pass mark (0.2 eV and 25%, with differences under 50% off and 85% right in sign). RPBE met it. Trends between faces are barely tested. No measured case had a halogen, a precursor or a large ligand, or was on Mo or a silicide.", "In all 26 whole reactions that were checked against tabulated enthalpies (of metal halides, carbonyls and RuO₄), all four methods put the way from the gaseous precursor to the film too far uphill, by a mean 1.6 to 1.9 eV a molecule (47% to 57% of the mean size). Their spread doesn't show this error, and how it's shared among the steps is unknown.", "A random 162 steps were searched again on PET-MAD alone, about three times as hard and from another seed. In rev-vdW-DF2 its top was over 0.1 eV lower (about 14% of a typical barrier) in 24, and that much higher in 11. Only 10 of the lower ones were converged saddles that lead to the products, and those were at most 0.5 eV lower.", "As a test of the program alone, VASP made r²SCAN+rVV10 single points on the same structures for 1099 steps of smaller fragments without spin. Its barriers differed from our DFT code's by a mean 0.004 eV (0.6% of their mean size), and by at most 0.03."], "outcome": "The top is a saddle that was converged on DFT's forces, with a negative curvature along its mode. DFT relaxations from its two sides gave the structures before and after it. Those could stop at 0.05 eV/Å, so either may be a shelf and no true minimum.", "top_above_the_reactants_eV": {"rev-vdW-DF2": 0.01, "r²SCAN+rVV10": 0.02, "optB88-vdW": 0.04, "RPBE": 0.1, "range": "0.09 eV, of values near zero (0.03 eV without RPBE)"}, "reaction_energy_eV": {"rev-vdW-DF2": -1.59, "r²SCAN+rVV10": -1.66, "optB88-vdW": -1.55, "RPBE": -1.38, "range": "0.28 eV, 18% of their mean size (0.11 eV without RPBE)", "signs": "agree"}, "rates": {"about": "By transition-state theory, at kT/h over the highest in free energy of the top and the two sides, with no tunnelling, diffusion or count of equivalent paths. Where two fragments meet, a constant is per site, and is to be multiplied by both coverages. The adsorbate's atoms vibrate harmonically on a rigid slab, with imaginary modes and those under 50 cm⁻¹ raised to that, which understates the entropy of what is loosely bound.", "°C": [200, 300, 400], "forward": {"rev-vdW-DF2_zero_point_change_to_the_top_eV": -0.1, "rev-vdW-DF2_prefactor_over_the_top_at_300_°C_per_s": "5.4e+12", "log10_rate_constant_per_s": {"rev-vdW-DF2": [13.0, 13.1, 13.1], "r²SCAN+rVV10": [13.0, 13.1, 13.1], "optB88-vdW": [13.0, 13.1, 13.1], "RPBE": [12.7, 12.7, 12.8], "range": [0.3, 0.4, 0.3], "range_without_RPBE": [0.0, 0.0, 0.0]}}, "backward": {"rev-vdW-DF2_zero_point_change_to_the_top_eV": 0.01, "rev-vdW-DF2_prefactor_over_the_top_at_300_°C_per_s": "1.3e+13", "log10_rate_constant_per_s": {"rev-vdW-DF2": [-4.6, -1.4, 0.9], "r²SCAN+rVV10": [-5.5, -2.1, 0.3], "optB88-vdW": [-4.3, -1.1, 1.1], "RPBE": [-2.8, 0.0, 2.0], "range": [2.7, 2.1, 1.7], "range_without_RPBE": [1.2, 1.0, 0.8]}}}, "in_rev-vdW-DF2": {"apart": {"Ti(N(CH3)2)*": "Ti to 3 Si and 4 Ti; N to 1 Ti; C to 1 Ti; H to 1 Ti", "Ti(CH3NCH2)*": "Ti to 3 Si and 3 Ti; C to 2 Ti; H to 1 Ti; N to 1 Ti", "H*": "H to 3 Ti"}, "along_the_path": {"before": {"eV_against_the_top_on_the_structures_mesh": -0.03, "parting_C7–H8_Å": 1.22, "bonded": "Ti to 3 Si and 4 Ti; N to 1 Ti; C to 1 Ti; H to 1 Ti"}, "top": {"eV_against_the_top_on_the_structures_mesh": 0.0, "parting_C7–H8_Å": 1.39, "bonded": "Ti to 3 Si and 4 Ti; N to 1 Ti; C to 1 Ti; H to 2 Ti"}, "after": {"eV_against_the_top_on_the_structures_mesh": -0.59, "parting_C7–H8_Å": 2.5, "bonded": "Ti to 3 Si and 4 Ti; N to 1 Ti; C to 1 Ti; H to 3 Ti"}}, "at_the_top": {"bonds_to_the_slab_Å": {"Ti1–Ti(s)": [2.55, 2.83, 3.27, 3.35], "Ti1–Si(s)": [2.56, 2.6, 2.73], "N6–Ti(s)": [2.2], "C7–Ti(s)": [2.43], "H8–Ti(s)": [1.94, 2.12]}, "own_bonds_Å": {"Ti1–N6": 2.12, "C2–N6": 1.48, "N6–C7": 1.41, "C7–H8": 1.39}, "bader_charge_e": 0.25, "bader_charges_e": {"Ti1": 1.09, "C2": 0.29, "N6": -1.18, "C7": 0.27}, "work_function_eV": {"clean": 4.54, "with_it": 3.82}, "d_band_centre_of_the_bonded_atoms_when_clean_eV": 1.0, "moment_of_the_cell_μB": {"clean": 2.07, "with_it": 3.99}, "largest_move_of_a_slab_atom_Å": 0.26, "wavenumbers_cm-1": "585i 87 116 158 174 181 223 240 260 335 445 514 668 901 1024 1077 1095 1125 1191 1234 1384 1389 1408 1422 1441 2884 2900 2964 2981 2988", "structure_Å": "Ti1 0.00 0.00 1.24; C2 0.49 -2.39 3.04; H3 1.43 -1.82 2.91; H4 0.72 -3.45 2.83; H5 0.15 -2.29 4.08; N6 -0.53 -1.85 2.11; C7 -1.71 -2.62 2.09; H8 -1.92 -3.37 0.94; H9 -1.71 -3.48 2.78; H10 -2.65 -2.05 2.16; Ti(s) 0.17 0.26 -1.30; Ti(s) -2.04 2.13 -0.19; Ti(s) 2.78 1.17 -0.21; Ti(s) -0.46 -2.51 0.01; Si(s) -2.05 -0.48 -0.22; Si(s) 0.46 2.47 0.16; Si(s) 1.93 -1.21 -0.02; Ti(s) -3.52 -2.61 -0.23"}}, "doubts": ["Some of these results are doubtful; see the notes after them."], "notes_on_the_results": {"doubts": ["Ti(N(CH3)2)* has no spin in r²SCAN+rVV10, which would make the slab a stronger magnet. Its energy includes rev-vdW-DF2's change with spin less the clean slab's, of -0.03 eV.", "Ti(N(CH3)2)* had the program's warning on its electronic state: unconfirmed state.", "Ti(CH3NCH2)* has no spin in r²SCAN+rVV10, which would make the slab a stronger magnet. Its energy includes rev-vdW-DF2's change with spin less the clean slab's, of -0.08 eV.", "H* has no spin in r²SCAN+rVV10, which would make the slab a stronger magnet. Its energy includes rev-vdW-DF2's change with spin less the clean slab's, of -0.03 eV.", "H* had the program's warning on its electronic state: changed order, unconfirmed state.", "The top has no spin in r²SCAN+rVV10, which would make the slab a stronger magnet. Its energy includes rev-vdW-DF2's change with spin less the clean slab's, of -0.05 eV.", "The top had the program's warning on its electronic state: unconfirmed state."]}, "run_times": ["a search for a fragment's poses with the learned potential PET-MAD (100 atoms): 745 s on 16 vCPUs (AMD EPYC).", "a search for a step's saddles with the learned potential PET-MAD (100 atoms): 745 s on 16 vCPUs (AMD EPYC).", "rev-vdW-DF2 search for a saddle and its ends in our DFT code, with the learned potential PET-MAD choosing the steps (100 atoms): 2,684 s on 16 vCPUs (AMD EPYC).", "rev-vdW-DF2 relaxation of a slab in our DFT code (90 atoms): 360 s on 16 vCPUs (AMD EPYC).", "rev-vdW-DF2 single point on a slab in our DFT code, with a search for lower electronic states, 5 runs (90 to 100 atoms): 38 to 9,352 s each on 16 vCPUs (AMD EPYC, Intel Xeon).", "r²SCAN+rVV10 single point on a slab in our DFT code, with a search for lower electronic states, 2 runs (90 to 100 atoms): 227 to 334 s each on 16 vCPUs (AMD EPYC, Intel Xeon).", "optB88-vdW single point on a slab in our DFT code, with a search for lower electronic states, 2 runs (90 to 100 atoms): 866 to 889 s each on 16 vCPUs (AMD EPYC).", "RPBE single point on a slab in our DFT code, with a search for lower electronic states, 2 runs (90 to 100 atoms): 728 to 1,175 s each on 16 vCPUs (AMD EPYC).", "searches for saddles and their ends with a learned potential, and not DFT (100 atoms): 14 s on one shared H100.", "rev-vdW-DF2 force constants of an adsorbate by finite differences in our DFT code, 2 runs (100 atoms): 1,945 to 2,083 s each on 16 vCPUs (Intel Xeon)."]}